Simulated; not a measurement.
{"formula": "CsNaNpCl6", "space_group": "P-31c", "property": "magnetic ground state among collinear orders", "method": {"name": "r²SCAN+rVV10", "program": "dft", "known_error": "On compounds of Ce, Yb and the actinides in our tests, it told rightly whether a magnet has a net moment or is an antiferromagnet in 29 of 41, and gave moments to 30 of 43 that have no magnetic order."}, "notes": ["The moments are spins alone, and a site's is that within a sphere whose radius is about 0.4 of its atom's shortest bond.", "The values with spin–orbit coupling rest on a further run, with no atom moved and the spins started along c. All the others leave it out. A small change in an actinide's spin doesn't show that the coupling matters little.", "A partly filled 5f shell has several states in r²SCAN, and a calculation can end in one that is up to 0.1 eV per atom above the lowest, with another gap and another ranking of the magnetic orders.", "The moments on neptunium are the spins alone, without the orbital moment, which opposes the spin and is usually as large or larger. The real moments on neptunium, and their order, may be quite different, or they may vanish.", "r²SCAN puts the filled 5f levels of neptunium too high and the empty ones too low, so the real gap may be much wider than r²SCAN's, as it was by 1.5 to 2 eV in our tests of three dioxides.", "With spin–orbit coupling a gap in r²SCAN+rVV10 is usually too narrow, so it needn't be nearer the real one than the gap without."], "caution": "Some of these results are doubtful; see the notes after them.", "values": {"magnetic_order": "ferromagnetic", "kind_of_order_is_decided_in_this_method": false, "net_moment_μB_per_formula_unit": 3.0, "magnetisation_T": 0.11, "site_moments_μB": {"Np": 2.86}, "with_spin_orbit": {"sizes_of_spin_moments_μB": {"Np": 2.72}, "net_spin_moment_μB_per_formula_unit": 2.87}, "without_it_on_the_same_k_points": {"sizes_of_spin_moments_μB": {"Np": 2.86}, "net_spin_moment_μB_per_formula_unit": 3.0}, "list_of_orders": [{"order": "parallel spins", "energy_meV_per_magnetic_atom": 0}, {"order": "spins opposed in none of the Np–Np pairs at 7.02 Å and all at 8.54 Å", "energy_meV_per_magnetic_atom": 0.0}, {"order": "spins opposed in none of the Np–Np pairs at 7.02 Å and half at 8.54 Å", "energy_meV_per_magnetic_atom": 0.1}, {"order": "spins opposed in 2/3 of the Np–Np pairs at 7.02 Å and 1/3 at 8.54 Å", "energy_meV_per_magnetic_atom": 0.1}]}, "structure": {"cell": {"a": 7.018, "c": 15.045}, "sites": [["Cs", "2b", 0, 0, 0], ["Na", "2c", "1/3", "2/3", 0.25], ["Np", "2d", "2/3", "1/3", 0.25], ["Cl", "12i", 0.0169, 0.3774, 0.6495]], "relaxed_in": "r²SCAN+rVV10", "starting_structure": "a calculated one from the Alexandria database"}, "ground_state": {"method": "r²SCAN+rVV10", "program": "dft", "energy_above_hull_meV_per_atom": 41}, "notes_on_the_results": {"notes": ["By their coarse meshes of k-points, the list's energies can be several meV off.", "The magnetic order is undecided, since the lowest states are too close to rank with confidence. One of them has opposed spins and no net moment, and the values are for another. The spins lie 7.0 Å or more apart and hardly couple, so they would be paramagnetic at all but the lowest temperatures.", "This is the lowest state found from seven collinear starts. The list's distances and energies, per Np, are from rougher runs with fewer k-points, on the structure relaxed from parallel spins. With the full k-points, and relaxed only where that promised a gain, the best other state lies within 0.1 meV per Np of it. The list leaves out further states, from +0.2 up."]}}